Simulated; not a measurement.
{"formula": "ZrTiMnIr", "space_group": "F-43m", "property": "Mössbauer parameters", "of": {"nucleus": "193Ir"}, "method": {"name": "r²SCAN", "program": "dft", "known_error": "In our tests its isomer shifts missed 7 measured ones by 0.12 mm/s on average, of a range of 2.5, but none was in an alloy."}, "notes": ["The parameters are for atoms at rest. They are calculated with harder PAW data than usual. Velocities are for the γ ray of 73 keV.", "The isomer shift is against Ir metal, from the density at the nucleus by a straight line that is fitted to the measured shifts of 7 sites. So few sites make the known error itself unsure, and five of them are complex ions, which we calculated in salts of our own choice.", "The values leave out spin–orbit coupling."], "caution": "The crystal's structure or ground state is in some doubt; see the notes after the results.", "structure": {"cell": {"a": 6.28}, "sites": [["Zr", "4a", 0, 0, 0], ["Ti", "4b", 0.5, 0.5, 0.5], ["Mn", "4c", 0.25, 0.25, 0.25], ["Ir", "4d", 0.75, 0.75, 0.75]], "relaxed_in": "r²SCAN", "starting_structure": "a calculated one from the Alexandria database"}, "values": {"sites": {"Ir": {"isomer_shift_mm_per_s": 1.96, "quadrupole_splitting_mm_per_s": 0}}}, "ground_state": {"method": "r²SCAN", "program": "dft", "energy_above_hull_meV_per_atom": 131, "magnetic_order": "none", "kind_of_order_is_decided_in_this_method": false}, "notes_on_the_results": {"notes": ["By Löwdin's projections, Ir's d orbitals hold 7.93 electrons. These counts move charge from anions to cations, so they compare only between sites with like neighbours, and to about 0.03 electron.", "The remaining notes are on the crystal's structure and ground state.", "A rougher run with a net moment of 1 μB held in the primitive cell lay 7.7 meV per atom lower, so a state with moments probably lies lower."]}, "run_times": {"this_property": ["r²SCAN single point with electric field gradients, 2 runs (4 atoms, 800 eV cutoff): 33 s (19×19×19 k-mesh) and 64 s (25×25×25 k-mesh) on 4 vCPUs (AMD EPYC).", "r²SCAN single point (4 atoms, 15×15×15 k-mesh): 24 s on 4 vCPUs (Intel Xeon).", "Together these used 8.1 vCPU-minutes."]}}